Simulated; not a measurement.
{"property": "hyperfine couplings of a paramagnetic defect, as ESR and ENDOR would see them", "host": "α-quartz SiO₂", "formula": "SiO2", "defect": "C on a site of O", "symbol": "C_O", "charge": 0, "spin_S": "1", "method": "Every coupling is calculated by DFT, and not measured, in the plane-wave PAW program VASP 6.6.1 (a patched build), with the tensors as in Szász, Hornos, Marsman and Gali (Phys. Rev. B 88, 075202). Each is under its method's name: the screened hybrid HSE06; DD-PBE0, an unscreened hybrid with a share of 1/ε∞ = 0.417 of exact exchange (with ε∞ from r²SCAN in our DFT code); the meta-GGA r²SCAN; or the GGA PBEsol. With less exact exchange a trapped carrier tends to spread further. The cell has 144 sites, on r²SCAN's lattice from our DFT code, with the Γ point alone, a cutoff of 400 eV and the PAW files C, O and Si_GW. The starting structure and the spin came from an earlier search over sites, shapes and spins, in r²SCAN and HSE06 in our DFT code. HSE06 relaxed it at that spin, aiming at forces under 0.05 eV/Å. Each method was then made self-consistent at that one structure and spin, from HSE06's orbitals. The contact term includes VASP's perturbative term for the core's polarisation at C and O, which VASP finds with a GGA's potential in every method. It leaves out the frozen core's polarisation at Si. The calculation is scalar-relativistic, with no spin–orbit coupling, and so has no g shift and no orbital term. It has no vibrations either. Nuclear spins, moments and abundances are from EasySpin's table, after Stone (IAEA INDC(NDS)-0658 and 0650).", "lab_check": "For nuclei other than transition-metal guests' own, the method passed its check against 73 measured couplings of 45 centres: HSE06's median error in a coupling's size was 7%, with 65 within 30%. DD-PBE0's was 7%, r²SCAN's 10% and PBEsol's 19%. HSE06's median error in 16 measured quadrupole couplings' sizes was 8%, and 58 of 71 centres had the point group of their source's model. Signs weren't checked, and many of the measured values were read from abstracts or from others' tables. Another 8 measured centres have no finished calculation.", "known_error": "In tests in HSE06 on a few centres, the largest coupling of the atom with the most spin changed by up to 7% in a cell twice as large (5 centres, in SiC, AlN, Si₃N₄ and HfO₂), by up to 3% with a higher cutoff and finer grids (9 centres), and by under 1% when relaxed further (10). In the first two of those tests, weaker couplings changed by up to 11% and 6%. All of those were at the Γ point. For five more centres in smaller cells of InGaZnO₄, In₂O₃ and ZnO, three of them at a mean-value point, the higher cutoff and finer grids changed none by over 4%. In narrower gaps the spin reaches further, and the errors are larger: for Se⁺ in Si, in PBEsol, 512 sites on a mesh changed the nearest Si's coupling by about 20%, and a weaker one by over a factor of two. Each PAW file was tested on a few small radicals or free ions, against all-electron X2C in PySCF in the same functional, with the coupling's operator by our own code. Each isotope below has VASP's error in a for the worst test with s-like spin, and for the worst with pure p or d spin, whose a comes from polarisation alone, where there was such a test. Those errors are percentages of the all-electron HSE06 value, and a positive one lies on the side away from zero. With p or d spin, much of r²SCAN's and PBEsol's difference from HSE06 in a is this error in the core's treatment, so b and the atoms' spins compare the functionals more fairly. The field gradients weren't tested in that way. Quadrupole couplings of B, Zn, Ga, Ge and In may be somewhat off. Searching 61 defects again, with three times the random moves, found a lower state at 7 of their 183 stable charges (4%).", "definitions": "Couplings are for H = S·A·I, with the state's whole spin S, and include the sign of the isotope's magnetic moment. The isotropic part a is the contact term. The axial part b is half of the dipolar principal value of largest size, so an axial tensor has a + 2b along its axis and a − b across it. At g = 2, 28.0 MHz splits a line by 1 mT. Vzz is the electric field gradient's principal value of largest size, and η is |Vxx − Vyy|/|Vzz|. In the methods other than HSE06, b and Vzz are from the principal values whose axes lie nearest to HSE06's. An atom's spin is the net spin, in electrons, of all the space that is nearer to it than to any other atom, so a vacancy's is shared among its neighbours. The parts by angular momentum are those within its PAW sphere, which misses much of a diffuse orbital and can take in some of a neighbour's. Places are in Å from the defect's middle. They and the axes are in the Cartesian frame of the primitive cell below. A small v is a vacancy.", "structure_in_HSE06": {"in_words": "One C lies on a 2-fold site of O, with 2 Si at 1.79 Å.", "atoms_as_element_x_y_z_spin": ["C 0.00 0.00 0.00 1.70", "Si -1.61 0.26 0.72 0.04", "Si 1.13 0.56 -1.27 0.04"]}, "spin_on_all_atoms_by_element": {"HSE06": {"C": 1.7, "O": 0.2, "Si": 0.1}, "DD-PBE0": {"C": 1.73, "O": 0.19, "Si": 0.09}, "r²SCAN": {"C": 1.7, "O": 0.22, "Si": 0.08}, "PBEsol": {"C": 1.64, "O": 0.26, "Si": 0.11}}, "isotopes": {"¹³C": {"I": "1/2", "γ/2π_MHz/T": 10.708, "natural_abundance_percent": 1.07, "tests_on_radicals": {"with s-like spin": {"all_electron_a_in_HSE06_MHz": 288, "VASP's_error_percent": {"HSE06": 1, "r²SCAN": 9, "PBEsol": 5}}, "with pure p spin": {"all_electron_a_in_HSE06_MHz": 83.2, "VASP's_error_percent": {"HSE06": 5, "r²SCAN": 40, "PBEsol": 19}}, "VASP's_error_in_b_in_HSE06_percent": 3}}, "²⁹Si": {"I": "1/2", "γ/2π_MHz/T": -8.465, "natural_abundance_percent": 4.6832, "tests_on_radicals": {"with s-like spin": {"all_electron_a_in_HSE06_MHz": -416, "VASP's_error_percent": {"HSE06": 1, "r²SCAN": -5, "PBEsol": 2}}, "with pure p spin": {"all_electron_a_in_HSE06_MHz": -145, "VASP's_error_percent": {"HSE06": 3, "r²SCAN": -15, "PBEsol": 8}}, "VASP's_error_in_b_in_HSE06_percent": -1}}, "¹⁷O": {"I": "5/2", "γ/2π_MHz/T": -5.774, "Q_barn": -0.0256, "natural_abundance_percent": 0.038, "tests_on_radicals": {"with s-like spin": {"all_electron_a_in_HSE06_MHz": -275, "VASP's_error_percent": {"HSE06": 3, "r²SCAN": 15, "PBEsol": 6}}, "with pure p spin": {"all_electron_a_in_HSE06_MHz": -58.8, "VASP's_error_percent": {"HSE06": 5, "r²SCAN": 69, "PBEsol": 19}}, "VASP's_error_in_b_in_HSE06_percent": 2}}}, "about_the_shells": "No symmetry was imposed on the runs. The approximate point group has those of the crystal's operations that keep the nearby atoms within 0.07 Å (0.2 Å in a flexible network, if its bonds match), and the main spins and their couplings within 15%, in HSE06 or on a mesh if one was run. Spins and tensors are averaged over it, since the supercell and its k-point often have less symmetry than the defect. Where they split like nuclei by more than that, the group found is too low. A shell is the nuclei of one element that lie about as far from the defect's middle and whose principal values match within about 5% of the largest, by symmetry or by chance. Its values are their mean, and its place, neighbours and axis are those of one of them. Only the defect's own atoms, those with the most spin and the most strongly coupled are given, and none that lies nearly as close to the defect's image in the next cell. The values are for one frozen structure, whose spin can be gathered on fewer atoms than ESR finds. A real centre that hops or tunnels between like distortions shows their average, and one on another of the host's sites may differ.", "approximate_point_group": "C1", "shells": [{"nucleus": "¹³C", "count": 1, "role": "the defect's own and the one with the most spin in HSE06", "place_Å": "0.00 0.00 0.00", "neighbours": "2 Si at 1.79 Å", "spin_on_each_atom": {"HSE06": 1.7, "DD-PBE0": 1.725, "r²SCAN": 1.698, "PBEsol": 1.637}, "spin_in_its_sphere_in_HSE06": {"s": 0.057, "p": 0.803}, "isotropic_a_MHz": {"HSE06": 99.8, "DD-PBE0": 109, "r²SCAN": 160, "PBEsol": 90.2}, "core's_part_of_a_in_HSE06_MHz": -82.2, "axial_b_MHz": {"HSE06": -36.9, "DD-PBE0": -36.9, "r²SCAN": -37.2, "PBEsol": -35.2}, "principal_values_in_HSE06_MHz": [139, 135, 26.0], "axis_of_b_in_HSE06": "0.81 0.09 -0.58"}, {"nucleus": "²⁹Si", "count": 1, "place_Å": "-1.61 0.26 0.72", "from_the_nearest_atom_with_the_most_spin_Å": 1.79, "neighbours": "3 O at 1.61 to 1.62 Å and 1 C at 1.79 Å", "spin_on_each_atom": {"HSE06": 0.045, "DD-PBE0": 0.043, "r²SCAN": 0.036, "PBEsol": 0.049}, "spin_in_its_sphere_in_HSE06": {"s": -0.007, "p": -0.003, "d": 0.019}, "isotropic_a_MHz": {"HSE06": 31.0, "DD-PBE0": 34.8, "r²SCAN": 36.5, "PBEsol": 26.4}, "axial_b_MHz": {"HSE06": 1.82, "DD-PBE0": 1.92, "r²SCAN": 1.97, "PBEsol": 1.64}, "principal_values_in_HSE06_MHz": [34.6, 30.6, 27.7]}, {"nucleus": "²⁹Si", "count": 1, "place_Å": "1.13 0.56 -1.27", "from_the_nearest_atom_with_the_most_spin_Å": 1.79, "neighbours": "3 O at 1.61 to 1.62 Å and 1 C at 1.79 Å", "spin_on_each_atom": {"HSE06": 0.044, "DD-PBE0": 0.042, "r²SCAN": 0.035, "PBEsol": 0.048}, "spin_in_its_sphere_in_HSE06": {"s": -0.006, "p": -0.004, "d": 0.018}, "isotropic_a_MHz": {"HSE06": 27.9, "DD-PBE0": 31.8, "r²SCAN": 33.3, "PBEsol": 23.3}, "axial_b_MHz": {"HSE06": 1.74, "DD-PBE0": 1.85, "r²SCAN": 1.88, "PBEsol": 1.52}, "principal_values_in_HSE06_MHz": [31.4, 27.2, 25.2], "axis_of_b_in_HSE06": "-0.01 -0.68 0.73"}, {"nucleus": "¹⁷O", "count": 1, "place_Å": "-2.57 0.81 -0.46", "from_the_nearest_atom_with_the_most_spin_Å": 2.73, "neighbours": "2 Si at 1.61 to 1.62 Å", "spin_on_each_atom": {"HSE06": 0.033, "DD-PBE0": 0.03, "r²SCAN": 0.036, "PBEsol": 0.04}, "spin_in_its_sphere_in_HSE06": {"s": 0.003, "p": 0.022}, "isotropic_a_MHz": {"HSE06": -12.3, "DD-PBE0": -12.3, "r²SCAN": -13.4, "PBEsol": -12.1}, "core's_part_of_a_in_HSE06_MHz": 1.71, "axial_b_MHz": {"HSE06": -2.12, "DD-PBE0": -1.98, "r²SCAN": -2.39, "PBEsol": -2.44}, "principal_values_in_HSE06_MHz": [-16.5, -10.6, -9.7], "axis_of_b_in_HSE06": "0.92 -0.32 -0.22", "quadrupole_coupling_eQVzz/h_MHz": {"HSE06": -5.11, "DD-PBE0": -5.22, "r²SCAN": -4.84, "PBEsol": -4.79}, "η_in_HSE06": 0.19}, {"nucleus": "¹⁷O", "count": 1, "place_Å": "0.58 1.96 -1.88", "from_the_nearest_atom_with_the_most_spin_Å": 2.78, "neighbours": "2 Si at 1.61 to 1.62 Å", "spin_on_each_atom": {"HSE06": 0.036, "DD-PBE0": 0.033, "r²SCAN": 0.04, "PBEsol": 0.045}, "spin_in_its_sphere_in_HSE06": {"s": 0.002, "p": 0.027}, "isotropic_a_MHz": {"HSE06": -7.95, "DD-PBE0": -8.32, "r²SCAN": -8.85, "PBEsol": -7.17}, "core's_part_of_a_in_HSE06_MHz": 2.27, "axial_b_MHz": {"HSE06": -2.73, "DD-PBE0": -2.53, "r²SCAN": -3.09, "PBEsol": -3.18}, "principal_values_in_HSE06_MHz": [-13.4, -5.62, -4.81], "axis_of_b_in_HSE06": "-0.50 -0.53 0.69", "quadrupole_coupling_eQVzz/h_MHz": {"HSE06": -5.18, "DD-PBE0": -5.29, "r²SCAN": -4.9, "PBEsol": -4.85}, "η_in_HSE06": 0.22}, {"nucleus": "¹⁷O", "count": 1, "place_Å": "1.16 -0.52 -2.46", "from_the_nearest_atom_with_the_most_spin_Å": 2.77, "neighbours": "2 Si at 1.60 to 1.61 Å", "spin_on_each_atom": {"HSE06": 0.023, "DD-PBE0": 0.02, "r²SCAN": 0.025, "PBEsol": 0.029}, "spin_in_its_sphere_in_HSE06": {"s": 0.001, "p": 0.015}, "isotropic_a_MHz": {"HSE06": -5.33, "DD-PBE0": -5.35, "r²SCAN": -5.84, "PBEsol": -5.1}, "core's_part_of_a_in_HSE06_MHz": 1.27, "axial_b_MHz": {"HSE06": -1.63, "DD-PBE0": -1.49, "r²SCAN": -1.89, "PBEsol": -1.95}, "principal_values_in_HSE06_MHz": [-8.6, -3.99, -3.41], "axis_of_b_in_HSE06": "-0.63 -0.18 0.75", "quadrupole_coupling_eQVzz/h_MHz": {"HSE06": -5.03, "DD-PBE0": -5.13, "r²SCAN": -4.75, "PBEsol": -4.72}, "η_in_HSE06": 0.25}, {"nucleus": "¹⁷O", "count": 1, "place_Å": "-1.52 1.38 1.89", "from_the_nearest_atom_with_the_most_spin_Å": 2.79, "neighbours": "2 Si at 1.61 to 1.62 Å", "spin_on_each_atom": {"HSE06": 0.028, "DD-PBE0": 0.025, "r²SCAN": 0.031, "PBEsol": 0.035}, "spin_in_its_sphere_in_HSE06": {"s": 0.001, "p": 0.022}, "isotropic_a_MHz": {"HSE06": -2.01, "DD-PBE0": -2.44, "r²SCAN": -2.33, "PBEsol": -1.24}, "core's_part_of_a_in_HSE06_MHz": 1.94, "axial_b_MHz": {"HSE06": -2.17, "DD-PBE0": -2.02, "r²SCAN": -2.43, "PBEsol": -2.48}, "principal_values_in_HSE06_MHz": [-6.36, 0.67, -0.33], "axis_of_b_in_HSE06": "0.75 -0.28 -0.60", "quadrupole_coupling_eQVzz/h_MHz": {"HSE06": -5.15, "DD-PBE0": -5.26, "r²SCAN": -4.89, "PBEsol": -4.85}, "η_in_HSE06": 0.27}, {"nucleus": "¹⁷O", "count": 1, "place_Å": "1.04 -0.59 3.07", "from_the_nearest_atom_with_the_most_spin_Å": 3.3, "neighbours": "2 Si at 1.61 Å", "spin_on_each_atom": {"HSE06": 0.012, "DD-PBE0": 0.012, "r²SCAN": 0.013, "PBEsol": 0.014}, "spin_in_its_sphere_in_HSE06": {"s": 0.001, "p": 0.005}, "isotropic_a_MHz": {"HSE06": -2.72, "DD-PBE0": -2.67, "r²SCAN": -3.26, "PBEsol": -2.83}, "core's_part_of_a_in_HSE06_MHz": 0.4, "axial_b_MHz": {"HSE06": -0.79, "DD-PBE0": -0.75, "r²SCAN": -0.9, "PBEsol": -0.84}, "principal_values_in_HSE06_MHz": [-4.29, -1.95, -1.92], "axis_of_b_in_HSE06": "0.34 -0.26 0.90", "quadrupole_coupling_eQVzz/h_MHz": {"HSE06": -5.44, "DD-PBE0": -5.54, "r²SCAN": -5.19, "PBEsol": -5.17}, "η_in_HSE06": 0.21}], "zero_field_splitting": {"about": "It's for H = D(Sz² − S(S+1)/3) + E(Sx² − Sy²), and has only the electrons' magnetic dipole interaction, in one spin-polarised determinant. That leaves out spin–orbit coupling, which matters beside heavier atoms, or where two spins share one atom or a diatomic. It isn't corrected for spin contamination, which can change it by tens of per cent. A D or an E under about 150 MHz can be wholly the supercell's, and where E is near D/3, D's sign means little. Unless symmetry makes it zero, a small E beside a large D is rough, and is given only as a bound. It missed its check against 8 measured centres in diamond, SiC and h-BN: HSE06's median error in D's size was 42%, with 6 too large, and PBEsol's was 23%.", "D_MHz": {"HSE06": 23475, "DD-PBE0": 24168, "r²SCAN": 24591, "PBEsol": 21236}, "size_of_E_MHz": {"HSE06": "under 380", "DD-PBE0": "under 400", "PBEsol": "under 320"}, "axis_in_HSE06": "0.81 0.09 -0.58"}, "agreement_between_methods": {"about": "Each is against HSE06. The overlap is 1 − Σ|s − s′|/Σ(|s| + |s′|) over all atoms, and is 1 where their spins are the same. The counts and the mean are over the shells above that have a principal value of 5 MHz or more in HSE06, and the mean is of the changes' sizes, in the principal value whose axis lies nearest to that of HSE06's largest.", "DD-PBE0": {"overlap_of_the_atoms'_spins": 0.99, "shells_with_the_same_sign_of_a": "7 of 7", "same_strongest_shell": true, "mean_change_in_the_largest_principal_value_percent": 5}, "r²SCAN": {"overlap_of_the_atoms'_spins": 0.99, "shells_with_the_same_sign_of_a": "7 of 7", "same_strongest_shell": true, "mean_change_in_the_largest_principal_value_percent": 18}, "PBEsol": {"overlap_of_the_atoms'_spins": 0.97, "shells_with_the_same_sign_of_a": "7 of 7", "same_strongest_shell": true, "mean_change_in_the_largest_principal_value_percent": 7}}, "host_crystal": {"space_group": "P3_221", "primitive_cell_Å": ["4.9192 0.0000 0.0000", "-2.4596 4.2602 0.0000", "0.0000 0.0000 5.4160"], "supercell_matrix": [[-2, 1, 0], [-2, -3, 0], [2, 1, 2]], "nearest_image_Å": 13}, "run_times": ["a rough start in PBEsol or PBEsol+U, an HSE06 relaxation, and the couplings in HSE06 and then in the three other methods, in VASP (144 atoms): 2,316 s on 16 vCPUs (Intel Xeon)."]}